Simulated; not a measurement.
{"formula": "RhPt6Ga", "space_group": "Fmmm", "property": "relaxed structure and formation energy", "method": {"name": "r²SCAN", "program": "dft", "known_error": "On alloys and other crystals with few anions or none in our tests, it missed measured formation enthalpies by 0.05 eV per atom and volumes by 1.5% on average. Its competing phases and elements may have used any of our builds. Put on one zero, their energies agreed within 0.13 meV per atom in nine of ten, but about one magnetic run in fifty ended in another state."}, "notes": ["A learned potential took the relaxation's first steps, and DFT finished it. No distortion of lower symmetry was looked for, except any that an order of spins or orbitals brings, so the crystal may be unstable against one.", "The values with spin–orbit coupling rest on a further run, with no atom moved and the spins started along c. All the others leave it out.", "The hull is built from a list of measured and predicted phases of these elements, in the same method. Most of those were relaxed by a learned potential and then loosely by DFT, which in a few left the potential's cell as it was.", "In our tests the cohesive energies of 22 transition metals missed by 0.4 eV per atom on average, and a compound carries its elements' errors in proportion.", "The states at the Fermi level are averaged over about 0.1 eV.", "A label such as Pt1 counts that element's sites, in the structure's order.", "The formation energy is relative to fcc Rh, fcc Pt and α-Ga.", "Our list of phases has no other structure of this formula, so none was compared."], "caution": "Some of these results are doubtful; see the notes after them.", "structure": {"cell": {"a": 5.489, "b": 7.788, "c": 11.194}, "sites": [["Rh", "4a", 0, 0, 0], ["Pt", "8i", 0, 0, 0.2474], ["Pt", "16j", 0.25, 0.25, 0.1219], ["Ga", "4b", 0, 0, 0.5]], "relaxed_in": "r²SCAN", "before_relaxation": {"source": "a calculated one from the Alexandria database", "space_group": "Fmmm", "cell": {"a": 5.527, "b": 7.838, "c": 11.339}, "sites": [["Rh", "4a", 0, 0, 0], ["Pt", "8i", 0, 0, 0.247], ["Pt", "16j", 0.25, 0.25, 0.1219], ["Ga", "4b", 0, 0, 0.5]]}}, "values": {"formation_energy_eV_per_atom": -0.207, "energy_above_hull_meV_per_atom": 45, "cohesive_energy_eV_per_atom": 5.5, "band_gap_eV": 0.0, "states_at_fermi_level_per_eV_per_atom": 1.13, "unenhanced_sommerfeld_coefficient_mJ_per_K2_per_mol_of_atoms": 2.67, "density_g_per_cm3": 18.64, "volume_Å3_per_atom": 14.96, "magnetic_order": "ferromagnetic", "kind_of_order_is_decided_in_this_method": false, "net_moment_μB_per_formula_unit": 0.78, "formation_energy_with_spin_orbit_eV_per_atom": -0.197, "band_gap_with_spin_orbit_eV": 0.0, "dimensions_of_bonding": 3, "is_polar": false, "nearest_neighbours_Å": {"Pt–Pt": 2.73, "Rh–Ga": 2.74}, "neighbours": {"Rh": "2 Ga at 2.74 Å and 10 Pt (8 at 2.75 and 2 at 2.77 Å) [cuboctahedron]", "Pt1": "10 Pt (2 at 2.75, 4 at 2.77 and 4 at 2.80 Å), 1 Rh at 2.77 Å and 1 Ga at 2.83 Å [cuboctahedron]", "Pt2": "8 Pt at 2.73 to 2.87 Å, 2 Rh at 2.75 Å and 2 Ga at 2.75 Å [cuboctahedron]", "Ga": "2 Rh at 2.74 Å and 10 Pt (8 at 2.75 and 2 at 2.83 Å) [cuboctahedron]"}, "lowest_mixture_of_other_formulas": [{"formula": "Pt3Ga", "space_group": "P4/mbm", "share_of_atoms": 0.5, "formation_energy_eV_per_atom": -0.48, "structure_is_from": "the Materials Project"}, {"formula": "RhPt3", "space_group": "I4/mmm", "share_of_atoms": 0.5, "formation_energy_eV_per_atom": -0.025, "structure_is_from": "the Materials Project"}], "energy_above_that_mixture_meV_per_atom": 45}, "notes_on_the_results": {"notes": ["The magnetic order is undecided, since the lowest states are too close to rank with confidence. DFT often gives a metal weak moments that the real one lacks, so this one's may not be real.", "Its states at the Fermi level have no value with spin–orbit coupling, since the ground state and the further runs with it and without it don't all have the same net moment, which may or may not be the coupling's doing.", "The moments vanish in a run with spin–orbit coupling, so the magnetic order that is given may exist only without it."]}, "run_times": {"relaxation_and_ground_state": ["The learned potential PET-MAD, first guess at the structure, which DFT may not use (8 atoms): 14 s on 4 vCPUs (AMD EPYC).", "r²SCAN single point, 5 runs (8 atoms): from 11 s (320 k-points, light settings) to 27 s (972 k-points) on 4 vCPUs (AMD EPYC), summing to 92 s.", "r²SCAN single point, 3 runs (spin-polarised): from 13 s (16 atoms, 160 k-points, light settings) to 25 s (16 atoms, 180 k-points, light settings) on 16 vCPUs (AMD EPYC), summing to 56 s.", "r²SCAN relaxation, 3 runs (8 atoms): from 14 s (360 k-points, spin-polarised, 5 steps) to 30 s (972 k-points, spin-polarised, 4 steps) on 16 vCPUs (AMD EPYC), summing to 59 s.", "r²SCAN single point, 2 runs (16 atoms, spin-polarised, light settings): 23 s (160 k-points) and 85 s (180 k-points) on 16 vCPUs (AMD EPYC).", "r²SCAN single point with band energies (8 atoms, 972 k-points, bands at 304 k-points, spin-polarised): 30 s on 16 vCPUs (AMD EPYC).", "r²SCAN single point with density of states (8 atoms, 189 k-points, 1,512-point k-mesh for the density of states, spin-polarised): 15 s on 16 vCPUs (AMD EPYC).", "r²SCAN+SOC single point with density of states, 2 runs (8 atoms, 189 k-points, 1,512-point k-mesh for the density of states): 52 to 58 s each on 16 vCPUs (AMD EPYC).", "r²SCAN+SOC single point with density of states (8 atoms, 189 k-points, 1,512-point k-mesh for the density of states): 6.0 min on 16 vCPUs (AMD EPYC).", "Together these used 3.4 vCPU-hours."]}}